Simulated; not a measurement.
{"formula": "HgGa2S4", "space_group": "I-4", "property": "relaxed structure and ground state", "method": {"name": "r²SCAN", "program": "ABINIT 10.8.3", "in_general": "The crystal is relaxed with density functional theory in ABINIT, a plane-wave PAW code, using r²SCAN, a meta-GGA functional, with spin. DFT starts from a learned potential's guess (PET-MAD or PET-OMat) where that lies near the starting structure, and from the starting structure too where the guess goes far. A few collinear magnetic orders are tried wherever a moment survives, and the relaxation keeps the starting symmetry unless such an order lowers it. All this is at 0 K, for perfectly ordered crystals, without zero-point energy, spin–orbit coupling, a Hubbard U or long-range dispersion forces. ABINIT's PAW files are the JTH set, which was made with PBE."}, "structure": {"cell": {"a": 5.59, "c": 10.262}, "sites": [["Hg", "2a", 0, 0, 0], ["Ga", "2b", 0, 0, 0.5], ["Ga", "2c", 0, 0.5, 0.25], ["S", "8g", 0.2304, 0.2264, 0.6366]], "relaxed_in": "r²SCAN", "starting_structure": "a measured one from the Crystallography Open Database", "before_relaxation": {"space_group": "I-4", "cell": {"a": 5.511, "c": 10.239}, "sites": [["Hg", "2a", 0, 0, 0], ["Ga", "2b", 0, 0, 0.5], ["Ga", "2c", 0, 0.5, 0.25], ["S", "8g", 0.2282, 0.2325, 0.6374]]}}, "values": {"volume_Å3_per_atom": 22.91, "density_g_per_cm3": 4.85, "formation_energy_eV_per_atom": -0.678, "band_gap_eV": 2.03, "least_direct_gap_eV": 2.03, "magnetic_order": "none"}, "measured": ["Measured at an unlisted temperature: a = 5.511 Å and c = 10.239 Å (Schwer and Krämer, Zeitschrift für Kristallographie 190, 103, 1990; COD 8104319). The relaxed volume is 3.1% larger. In the measured cell, the relaxed fractional coordinates put every atom within 0.04 Å of its measured place."], "notes_on_the_results": {"notes": ["Relaxed HgGa₂S₄: space group I-4, 7 atoms in the primitive cell, 22.91 Å³ per atom, 4.85 g/cm³", "Neighbours: Hg has 4 S at 2.56 Å [HgS₄ tetrahedron, angles 107 to 114°]. Ga1 has 4 S at 2.29 Å [GaS₄ tetrahedron, angles 104 to 112°]. Ga2 has 4 S at 2.29 Å [GaS₄ tetrahedron, angles 105 to 119°]. S has 2 Ga at 2.29 Å (112° apart) and 1 Hg at 2.56 Å. The shortest Hg–Ga distance is 3.79 Å and Ga–Ga 3.79 Å.", "Formation energy: −0.678 eV per atom, from solid Hg (space group R-3m), α-Ga (space group Cmce) and orthorhombic S₈ (space group Fddd).", "Magnetism: no moments survive from a start with parallel spins.", "Band gap (r²SCAN): 2.03 eV, direct, at Γ."]}, "run_times": {"this_calculation": ["ABINIT, r²SCAN single point, 2 runs (7 atoms): 73 s (32 k-points, spin-polarised, light settings) and 91 s (128 k-points) on 16 vCPUs (AMD EPYC).", "The learned potential PET-OMat, finite-difference Hessian to precondition DFT's relaxation (7 atoms): 9 s on 4 vCPUs (Intel Xeon).", "ABINIT, r²SCAN relaxation (7 atoms, 32 k-points, 3 steps): 3.1 min on 16 vCPUs (AMD EPYC).", "ABINIT, r²SCAN single point with band energies (7 atoms, 4×4×4 k-mesh, bands at 98 k-points): 2.2 min on 16 vCPUs (AMD EPYC).", "Together these used 2.2 vCPU-hours."]}}